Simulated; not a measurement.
{"formula": "Zr2TaMn", "space_group": "P4mm", "property": "Bader charges", "method": {"name": "r²SCAN, with Bader's analysis of the density", "program": "our DFT code", "known_error": "In our tests on over 100 crystals, our DFT code's and VASP's mean charges of an element differed by 0.01 e in the median, and by about 0.3 e at most, in perchlorates, where our DFT code's match a calculation with all the electrons."}, "notes": ["Sites are numbered by element in the order of the structure's list, and are given only where an element's atoms differ by 0.05 e or more.", "A Bader charge is not an oxidation state: in a salt it's usually smaller, and in an alloy it also counts how the atoms share the space.", "Our own script averages the atoms' charges, and gives any maximum of the density on a bond between two like atoms of a non-metal or metalloid to those atoms.", "Electrons between the atoms, as in an electride, count as an atom's unless the density has a maximum there.", "The values leave out spin–orbit coupling."], "values": {"mean_charges_e": {"Zr": 0.56, "Ta": -0.09, "Mn": -1.02}, "charges_of_unlike_sites_e": {"Zr1": 0.7, "Zr2": 0.41}, "mean_basin_volumes_Å3": {"Zr": 18.6, "Ta": 19.6, "Mn": 16.6}}, "structure": {"cell": {"a": 3.138, "c": 7.454}, "sites": [["Zr", "1a", 0, 0, 0], ["Zr", "1b", 0.5, 0.5, 0.3089], ["Ta", "1a", 0, 0, 0.5896], ["Mn", "1b", 0.5, 0.5, 0.7733]], "relaxed_in": "r²SCAN", "starting_structure": "a calculated one from the Alexandria database"}, "ground_state": {"method": "r²SCAN", "program": "our DFT code", "energy_above_hull_meV_per_atom": 146, "magnetic_order": "none"}, "run_times": {"this_property": ["Our DFT code, r²SCAN single point with Bader charges (4 atoms, 2,700 k-points): 42 s on 4 vCPUs (Intel Xeon)."]}}